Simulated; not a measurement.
{"formula": "Ba3ScZr2O9", "space_group": "P-3m1", "property": "orbital make-up of the electronic states", "method": {"name": "r²SCAN, with Löwdin's projections of the states", "program": "our DFT code", "known_error": "In our tests on 61 crystals, our DFT code and VASP agreed within 0.05 eV on a centre and 1 point on a share nine times in ten, but another choice of orbitals often changes a share by 10 to 60% of itself, and typically moves a centre by 0.1 eV, or by 0.3 for an early metal's d and 0.7 for a metal's p."}, "notes": ["Our DFT code projects the states on free atoms' orbitals, made orthogonal by Löwdin's method, and our own script averages over energy, so counts and shares are approximate.", "A shell's centre is the mean energy of the middle 80% of its filled states, over all its element's atoms, and its marks are the means around their 10% and 90% points. Its count includes its share of the bonds, so a formally empty shell has one too.", "What a shell has below the lowest energy that is counted, as in the 2s bands of N, O and F, is left out, so its count can be short.", "Energies are from the Fermi level, and states are counted down to −12 eV, or −17 for Ba 5p. A shell may have gaps between its marks, so its centre is a mean and needn't be a level. Weight in a distant band can pull a mark far out, and the centre too.", "Densities of states are of both spins, and are converged to about 5%, except beside narrow peaks and in dips. Those at the Fermi level are averaged over about 0.1 eV, so beside a steep edge they take in its tail.", "The rest of the states lies in shells that aren't named, such as most elements' outer s, or in no orbital, as between the atoms. Most metals' empty p shells aren't projected on, so their neighbours' counts and shares take in part of that weight.", "The empty d shell of Ba is projected on for the shares, and not for the counts.", "The d shells of Ba and Sc are wide enough to take in part of the neighbours' states, so their weight in the filled states and at the Fermi level can be too high.", "These states are calculated without spin–orbit coupling, which would split Ba 5p.", "The remaining notes are on the crystal's structure and ground state.", "r²SCAN can give a metal moments that are too large, or that the real one lacks, and can choose the wrong order."], "caution": "The crystal's structure or ground state is in some doubt; see the notes after the results.", "values": {"filled_shells": {"Ba 5p": {"electrons_per_atom": 5.9, "centre_eV": -10.5, "lower_mark_eV": -10.7, "upper_mark_eV": -9.8}, "Sc 3d": {"electrons_per_atom": 1.2, "centre_eV": -2.1, "lower_mark_eV": -3.6, "upper_mark_eV": -1.0}, "Zr 4d": {"electrons_per_atom": 1.9, "centre_eV": -2.6, "lower_mark_eV": -3.9, "upper_mark_eV": -1.6}, "O 2p": {"electrons_per_atom": 5.1, "centre_eV": -1.54, "lower_mark_eV": -3.1, "upper_mark_eV": -0.4}}, "states_at_the_fermi_level_per_eV_per_atom": 0.36, "mean_states_per_eV_per_atom_in_ranges_from_the_fermi_level": {"−1.5 to 0 eV": 1.03, "−0.3 to 0 eV": 0.71, "0 to 0.3 eV": 0.22, "0 to 1.5 eV": 0.045}, "shares_at_the_fermi_level_percent": {"O 2p": 96, "Ba 5d": 2, "the rest": 2}, "states_at_the_fermi_level_per_eV_per_atom_of_its_element": {"Ba 5d": 0.034, "Sc 3d": 0.007, "Zr 4d": 0.007, "O 2p": 0.57}}, "structure": {"cell": {"a": 5.938, "c": 7.279}, "sites": [["Ba", "1a", 0, 0, 0], ["Ba", "2d", "1/3", "2/3", 0.337], ["Sc", "1b", 0, 0, 0.5], ["Zr", "2d", "1/3", "2/3", 0.8305], ["O", "3e", 0.5, 0, 0], ["O", "6i", 0.1672, 0.8328, 0.6674]], "relaxed_in": "r²SCAN", "starting_structure": "a calculated one from the Alexandria database"}, "ground_state": {"method": "r²SCAN", "program": "our DFT code", "energy_above_hull_meV_per_atom": 33, "magnetic_order": "ferromagnetic", "kind_of_order_is_decided_in_this_method": false}, "notes_on_the_results": {"notes": ["Within 1.5 eV of the Fermi level the density of states, per eV and atom and averaged over about 0.1 eV, is highest (1.57) at −0.65 eV. It stays above half of that from −1.18 to −0.18 eV. Within 1.5 eV of the Fermi level it is lowest (0.000) at the upper end of that range.", "The remaining notes are on the crystal's structure and ground state.", "The magnetic order is undecided, since the lowest states are too close to rank with confidence.", "The ground state's Fermi level lies about 0.2 eV below a gap of about 3.9 eV, with 1 hole between them for every 15 atoms. The crystal's carriers and moments are those of holes in its anions' p bands. A functional without exact exchange spreads such holes too far, and so can a hybrid on the same symmetric structure. A real crystal would probably trap them, on single anions or in bonds between two, and not be a magnetic metal."]}, "run_times": {"this_property": ["Our DFT code, r²SCAN single point with density of states, 2 runs (15 atoms, 245 k-points, 1,521-point k-mesh for the density of states, spin-polarised): 51 to 68 s each on 16 vCPUs (AMD EPYC).", "Of these, the runs added for the analysis of the shells (methods run: r²SCAN) used 14 vCPU-minutes.", "Of these, the runs added for the analysis of the Fermi level (methods run: r²SCAN) used 18 vCPU-minutes.", "A calculation may also rest on runs that weren't added for it."]}}